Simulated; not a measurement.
{"formula": "Co2AlSi2", "space_group": "P-3m1", "property": "dilute substitutional solute", "of": {"solute": "P"}, "method": {"name": "r²SCAN supercell, relaxed in a fixed cell and corrected for its strain", "program": "dft", "known_error": "In pure non-magnetic metals, plain r²SCAN missed 22 measured heats of solution by 0.13 eV on average and up to 0.5, 32 changes of volume by 0.6 Å³ and up to 3.8, with transition metals' the worst, and 18 bindings with a vacancy by 0.07 eV and up to 0.2, and all three heats at saturation were 0.3 to 0.7 eV too high; no compound was checked."}, "notes": ["One atom of P took the place of one of Al or Si or Co in a supercell of 70 atoms that repeats every 10.0 Å, and the atoms were relaxed in the fixed cell. Each of three unlike sites was calculated.", "The remaining notes are on the crystal's structure and ground state.", "A real form can lie above another if it is made at high pressure or temperature. DFT can also misrank two forms, as r²SCAN puts rutile above anatase, and hcp Co above bcc.", "r²SCAN puts the magnetic metals Cr, Fe and Co too low in energy beside many of their compounds, so one that has been made can seem unstable, most of all where that element is among its competing phases."], "values": {"replaces": "Al", "heat_of_solution_from_its_element_eV": 0.03, "chemical_potential_of_the_replaced_atom_for_that_heat_from_its_element_eV": -0.3, "heat_of_solution_at_saturation_eV": 1.22, "change_of_volume_Å3_per_solute_atom": -2.5}, "structure": {"cell": {"a": 3.894, "c": 4.583}, "sites": [["Co", "2d", "1/3", "2/3", 0.1618], ["Al", "1a", 0, 0, 0], ["Si", "2d", "1/3", "2/3", 0.6519]], "relaxed_in": "r²SCAN", "starting_structure": "a calculated one from the Materials Project"}, "ground_state": {"method": "r²SCAN", "program": "dft", "energy_above_hull_meV_per_atom": 31, "magnetic_order": "none"}, "notes_on_the_results": {"notes": ["Its heat of solution on Al is 0.03 eV, counted from black P (space group Cmce; measured enthalpies usually start from red P or else from white P, which lies higher). That is for the growth of the host that favours the solute most, with a chemical potential, counted from the element at 0 K, of −0.30 eV for Al, in equilibrium with solid CoSi₂ from the Materials Project, solid Co₆Al₅Si from Alexandria and solid Co₂Al₃Si (structure by analogy). The heat would be 0.17 eV on Si and 1.82 eV on Co, in the growth that favours each. At saturation the heat on Al is 1.22 eV, with chemical potentials, counted from the elements at 0 K, of −1.19 eV for P and −0.30 eV for Al, in equilibrium with solid CoSi₂ from the Materials Project, solid Co₆Al₅Si from Alexandria, solid Co₂Al₃Si (structure by analogy) and solid AlP from the Materials Project. That heat depends on how stable solid Co₆Al₅Si and solid Co₂Al₃Si really are, for which only a predicted structure was used. The higher the heat at saturation, the less dissolves.", "With the P on Al, relaxing moves the nearest atoms: 6 Co by 0.12 Å inwards; 6 Si by 0.07 Å outwards. The P stays on the site, and as nearest neighbours has 6 Co at 2.24 Å and 6 Si at 2.82 Å. By the cell's stress and the host's bulk modulus, each atom of P would shrink the crystal by 2.5 Å³, or 21% of a mean atom's volume. This state has no moments, and no run started with one on the solute.", "On Si the P would change the volume by −0.8 Å³, and has 5 Co at 2.20 to 2.33 Å and 3 Si at 2.72 Å. On Co it would change the volume by +7.5 Å³, and has 5 Si at 2.39 to 2.79 Å, 3 Co at 2.43 Å and 3 Al at 2.47 Å.", "No site between the atoms was calculated. Each cell was relaxed again after the P had been pushed 0.3 Å off its place, so that no symmetry could hold it. That gained no more than 0.02 eV. A lower form may still have been missed. Zero-point motion and the entropy of vibrations are left out.", "The remaining notes are on the crystal's structure and ground state.", "The crystal lies 31 meV per atom above another structure of this formula, one from our own calculations in space group P3m1."]}, "run_times": {"this_property": ["Choice of a supercell: 3 s on 16 vCPUs (AMD EPYC).", "r²SCAN single point (5 atoms, 2,520 k-points): 24 s on 4 vCPUs (AMD EPYC).", "r²SCAN single point, 2 runs (5 atoms, 2,520 k-points): 43 s each on 4 vCPUs (AMD EPYC).", "r²SCAN single point, 6 runs (70 atoms): from 58 s (3×3×3 k-mesh, spin-polarised) to 5.5 min (180 k-points) on 16 vCPUs (AMD EPYC), summing to 18 min.", "r²SCAN relaxation in a fixed cell, 9 runs (70 atoms, 3×3×3 k-mesh): from 34 s to 94 s (both of those: 5 steps) on 16 vCPUs (AMD EPYC), summing to 10 min.", "Together these used 7.7 vCPU-hours.", "Its runs, timed or not, include those on the perfect crystal, but not any shared ones behind its elements' energies and its competing phases."]}}